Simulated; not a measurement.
{"formula": "Hf3TiC4", "space_group": "Cmmm", "property": "orbital make-up of the electronic states", "method": {"name": "r²SCAN, with Löwdin's projections of the states", "program": "our DFT code", "known_error": "In our tests on 61 crystals, our DFT code and VASP agreed within 0.05 eV on a centre and 1 point on a share nine times in ten, but another choice of orbitals often changes a share by 10 to 60% of itself, and typically moves a centre by 0.1 eV, or by 0.3 for an early metal's d and 0.7 for a metal's p."}, "notes": ["Our DFT code projects the states on free atoms' orbitals, made orthogonal by Löwdin's method, and our own script averages over energy, so counts and shares are approximate.", "A shell's centre is the mean energy of the middle 80% of its filled states, over all its element's atoms, and its marks are the means around their 10% and 90% points. Its count includes its share of the bonds, so a formally empty shell has one too.", "Energies are from the Fermi level, and states are counted down to −17 eV. A shell may have gaps between its marks, so its centre is a mean and needn't be a level. Weight in a distant band can pull a mark far out, and the centre too.", "Densities of states are of both spins, and are converged to about 5%, except beside narrow peaks and in dips. Those at the Fermi level are averaged over about 0.1 eV, so beside a steep edge they take in its tail.", "The rest of the states lies in shells that aren't named, such as most elements' outer s, or in no orbital, as between the atoms. Most metals' empty p shells aren't projected on, so their neighbours' counts and shares take in part of that weight.", "These states are calculated without spin–orbit coupling, which would split Hf 5d."], "structure": {"cell": {"a": 6.461, "b": 9.138, "c": 3.235}, "sites": [["Hf", "2a", 0, 0, 0], ["Hf", "4f", 0.25, 0.25, 0.5], ["Ti", "2b", 0.5, 0, 0], ["C", "4h", 0.2571, 0, 0.5], ["C", "4i", 0, 0.2535, 0]], "relaxed_in": "r²SCAN", "starting_structure": "a calculated one from the Alexandria database"}, "values": {"filled_shells": {"Hf 5d": {"electrons_per_atom": 2.8, "centre_eV": null, "lower_mark_eV": null, "upper_mark_eV": -1.5}, "Ti 3d": {"electrons_per_atom": 2.6, "centre_eV": -2.75, "lower_mark_eV": null, "upper_mark_eV": -1.3}, "C 2p": {"electrons_per_atom": 3.3, "centre_eV": -2.87, "lower_mark_eV": -4.8, "upper_mark_eV": -1.2}}, "states_at_the_fermi_level_per_eV_per_atom": 0.12, "mean_states_per_eV_per_atom_in_ranges_from_the_fermi_level": {"−1.5 to 0 eV": 0.24, "−0.3 to 0 eV": 0.11, "0 to 0.3 eV": 0.12, "0 to 1.5 eV": 0.2}, "shares_at_the_fermi_level_percent": {"C 2p": 59, "Hf 5d": 24, "Ti 3d": 14, "the rest": 3}, "states_at_the_fermi_level_per_eV_per_atom_of_its_element": {"Hf 5d": 0.073, "Ti 3d": 0.13, "C 2p": 0.14}}, "ground_state": {"method": "r²SCAN", "program": "our DFT code", "energy_above_hull_meV_per_atom": 39, "magnetic_order": "none"}, "notes_on_the_results": {"notes": ["Part of Hf 5d lies far down, among the s bands, which pull its lower mark down to −10.5 eV, and can pull its centre too, which comes out at −3.89 eV, so neither is given as a value.", "Part of Ti 3d lies far down, among the s bands, which pull its lower mark down to −7.3 eV, so that isn't given as a value.", "Within 1.5 eV of the Fermi level the density of states, per eV and atom and averaged over about 0.1 eV, is highest (0.47) at the lower end of that range. Within 1.5 eV of the Fermi level it is lowest (0.11) at −0.25 eV."]}, "run_times": {"this_property": ["Our DFT code, r²SCAN single point with density of states (8 atoms, 539 k-points, 3,380-point k-mesh for the density of states): 16 s on 16 vCPUs (AMD EPYC)."]}}